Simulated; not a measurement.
{"formula": "Zr2Pd2Ga3", "space_group": "C2/m", "property": "Bader charges", "method": {"name": "r²SCAN, with Bader's analysis of the density", "program": "our DFT code", "known_error": "In our tests on over 100 crystals, our DFT code's and VASP's mean charges of an element differed by 0.01 e in the median, and by about 0.3 e at most, in perchlorates, where our DFT code's match a calculation with all the electrons."}, "notes": ["Sites are numbered by element in the order of the structure's list, and are given only where an element's atoms differ by 0.05 e or more.", "A Bader charge is not an oxidation state: in a salt it's usually smaller, and in an alloy it also counts how the atoms share the space.", "Our own script averages the atoms' charges, and gives any maximum of the density on a bond between two like atoms of a non-metal or metalloid to those atoms.", "Electrons between the atoms, as in an electride, count as an atom's unless the density has a maximum there."], "values": {"mean_charges_e": {"Zr": 1.55, "Pd": -0.96, "Ga": -0.39}, "charges_of_unlike_sites_e": {"Ga1": -0.27, "Ga2": -0.45}, "mean_basin_volumes_Å3": {"Zr": 15.1, "Pd": 19.6, "Ga": 16.5}}, "structure": {"cell": {"a": 9.776, "b": 3.977, "c": 6.698, "beta": 114.03}, "sites": [["Zr", "4i", 0.3614, 0, 0.2289], ["Pd", "4i", 0.1147, 0, 0.427], ["Ga", "2a", 0, 0, 0], ["Ga", "4i", 0.3433, 0, 0.7854]], "relaxed_in": "r²SCAN", "starting_structure": "a calculated one from the Alexandria database"}, "ground_state": {"method": "r²SCAN", "program": "our DFT code", "energy_above_hull_meV_per_atom": 76, "magnetic_order": "none"}, "run_times": {"this_property": ["Our DFT code, r²SCAN single point with Bader charges (7 atoms, 800 k-points): 19 s on 16 vCPUs (Intel Xeon)."]}}